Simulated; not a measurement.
{"formula": "K2HgPdF6", "space_group": "P2_1/c", "property": "Bader charges", "method": {"name": "r²SCAN, with Bader's analysis of the density", "program": "our DFT code", "known_error": "In our tests on over 100 crystals, our DFT code's and VASP's mean charges of an element differed by 0.01 e in the median, and by about 0.3 e at most, in perchlorates, where our DFT code's match a calculation with all the electrons."}, "notes": ["A Bader charge is not an oxidation state: in a salt it's usually smaller, and in an alloy it also counts how the atoms share the space.", "Our own script averages the atoms' charges, and gives any maximum of the density on a bond between two like atoms of a non-metal or metalloid to those atoms.", "The values leave out spin–orbit coupling.", "The remaining notes are on the crystal's structure and ground state.", "In our tests on compounds of Rh, Ir, Pd, Pt or Au with oxygen or a halogen, the gap in r²SCAN was typically 30 to 50% narrower than HSE06's, which may itself be too wide.", "With spin–orbit coupling a gap in r²SCAN is usually too narrow, so it needn't be nearer the real one than the gap without."], "structure": {"cell": {"a": 5.024, "b": 6.178, "c": 12.588, "beta": 116.93}, "sites": [["K", "4e", 0.2798, 0.0643, 0.7429], ["Hg", "2a", 0, 0, 0], ["Pd", "2d", 0.5, 0, 0.5], ["F", "4e", 0.1119, 0.0201, 0.1791], ["F", "4e", 0.3324, 0.6811, 0.0835], ["F", "4e", 0.4568, 0.2428, 0.0835]], "relaxed_in": "r²SCAN", "starting_structure": "a calculated one from the Alexandria database"}, "values": {"mean_charges_e": {"K": 0.9, "Hg": 1.29, "Pd": 1.08, "F": -0.7}, "mean_basin_volumes_Å3": {"K": 19.7, "Hg": 20.2, "Pd": 21.3, "F": 15.5}}, "ground_state": {"method": "r²SCAN", "program": "our DFT code", "energy_above_hull_meV_per_atom": 23, "magnetic_order": "none"}, "run_times": {"this_property": ["Our DFT code, r²SCAN single point with Bader charges (20 atoms, 120 k-points): 18 s on 16 vCPUs (Intel Xeon)."]}}